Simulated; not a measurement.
{"formula": "Ce6Si4S17", "space_group": "P-1", "property": "a calculation that gave no result", "of": "an insulator's onset of absorption, refractive index and limiting solar efficiency", "method": {"name": "an absorption spectrum, starting from the crystal as relaxed in r²SCAN", "program": "dft", "settings": {"gap": "HSE06", "wavelength": 589, "thickness": 500}, "in_general": "Direct transitions are summed as independent particles, usually on r²SCAN's bands, and all are moved by one shift, to the chosen method's least direct gap. Excitons, local fields, phonons and spin–orbit coupling are left out. Abbe numbers are typically a quarter too high, and absorption near the edge is often only half the measured. The DFT code gives the shifted dielectric function and the gap's transitions, from few k-points, since it interpolates by k·p theory. Our own scripts work out the absorption, indices, Kane energy and a film's limiting efficiency under NREL's ASTM G173 spectrum."}, "notes": ["Its times may leave out other runs that it had begun."], "structure": {"cell": {"a": 9.004, "b": 10.058, "c": 14.372, "alpha": 82.14, "beta": 86.82, "gamma": 89.3}, "sites": [["Ce", "2i", 0.0209, 0.2692, 0.4591], ["Ce", "2i", 0.0826, 0.5804, 0.1668], ["Ce", "2i", 0.1057, 0.8827, 0.8176], ["Ce", "2i", 0.3311, 0.9124, 0.342], ["Ce", "2i", 0.3686, 0.5671, 0.6759], ["Ce", "2i", 0.4472, 0.2376, 0.0009], ["Si", "2i", 0.231, 0.9384, 0.0985], ["Si", "2i", 0.2488, -0.0021, 0.5842], ["Si", "2i", 0.2513, 0.5589, 0.9241], ["Si", "2i", 0.2741, 0.5586, 0.3938], ["S", "2i", 0.0101, 0.8737, 0.1141], ["S", "2i", 0.0152, 0.9934, 0.6232], ["S", "2i", 0.0424, 0.6474, 0.9524], ["S", "2i", 0.0696, 0.6445, 0.7219], ["S", "2i", 0.1063, 0.7003, 0.3456], ["S", "2i", 0.1861, 0.4819, 0.5314], ["S", "2i", 0.2482, 0.1133, 0.1667], ["S", "2i", 0.2568, 0.3858, 0.8521], ["S", "2i", 0.2945, 0.8072, 0.5408], ["S", "2i", 0.2983, 0.4112, 0.3039], ["S", "2i", 0.3084, 0.1316, 0.4632], ["S", "2i", 0.3212, 0.9814, 0.9572], ["S", "2i", 0.3395, 0.4999, 0.0569], ["S", "2i", 0.3557, 0.0256, 0.7061], ["S", "2i", 0.3666, 0.7839, 0.1657], ["S", "2i", 0.3833, 0.7097, 0.8402], ["S", "2i", 0.4809, 0.6539, 0.3943]], "relaxed_in": "r²SCAN", "starting_structure": "a measured one from the Crystallography Open Database"}, "notes_on_the_results": {"notes": ["The electrons settled in another state when the spectrum was calculated."]}, "run_times": {"this_calculation": ["HSE06 single point with band energies, with its SCF unconverged, 2 runs (54 atoms, 4 k-points, bands at 6 k-points, spin-polarised): 3.7 to 6.0 min each on 32 vCPUs (AMD EPYC).", "PBEsol+U single point, with its SCF unconverged, 2 runs (54 atoms, 4 k-points, spin-polarised): 7.7 to 25 min each on 16 vCPUs (AMD EPYC).", "PBEsol+U single point, 2 runs (54 atoms, 4 k-points, spin-polarised): 43 s to 25 min each on 16 vCPUs (AMD EPYC).", "PBEsol+U search for the lowest filling of the orbitals (54 atoms, 4 k-points, spin-polarised, light settings): 17 min on 16 vCPUs (AMD EPYC).", "HSE06 single point with band energies (54 atoms, 4 k-points, bands at 6 k-points, spin-polarised): 85 min on 32 vCPUs (AMD EPYC).", "r²SCAN single point with independent-particle optics, with its SCF unconverged, 4 runs (54 atoms, 36 k-points, spin-polarised): from 38 min to 94 min (both of those: 379 empty bands) on 16 vCPUs, summing to 3.9 h.", "r²SCAN single point with independent-particle optics (54 atoms, 36 k-points, 1 k-point for the optics, 222 empty bands, spin-polarised): 57 min on 32 vCPUs (AMD EPYC).", "Together these used 163 vCPU-hours."]}}